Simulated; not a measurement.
{"formula": "CaU(PO4)2", "space_group": "Pnma", "property": "electronic permittivity and Born charges", "method": {"name": "HSE06 perturbation theory, with the ions held, on the structure from r²SCAN+U (U = 1 eV on uranium), in its magnetic order", "program": "dft", "known_error": "In our tests of HSE06 on 15 magnetic insulators, beside four in which it gave no value or didn't finish, the electronic permittivity was typically 6% from the measured one, and no crystal's mean error was much over 10%, except in two compounds of Eu, whose values were 20 and 51% too high."}, "notes": ["The indices and the reflectance, at normal incidence, hold well below the gap and above the vibrations, and the polarisability is by Clausius and Mossotti's relation. A single permittivity is a mean over directions, and the single index and the reflectance follow from the mean electronic permittivity. The principal indices are listed lowest first, and the birefringence is their spread.", "Tensors have x along a and y in the plane of a and b, and a Born tensor is that of the atom at its site's listed position, with a row for each direction of the field. An element's sites are numbered in the structure's order.", "The structure's stability wasn't tested in HSE06.", "The values leave out spin–orbit coupling.", "The remaining notes are on the crystal's structure and ground state.", "The ground state's moments on uranium are the spins alone, without the orbital moments that spin–orbit coupling brings. The real moments on uranium, and their order, may be quite different, or they may vanish.", "In our tests on UO₂, CeO₂ and CeF₃, the gap in r²SCAN+U was about 1 to 3 eV too narrow (against the measured gaps in Chen and Kaltsoyannis, J. Phys. Chem. C 126, 11426, 2022; Lukens et al., Chemical Science, 2023; and Itoh et al., Journal of Luminescence, 2009).", "With spin–orbit coupling a gap in r²SCAN+U is usually too narrow, so it needn't be nearer the real one than the gap without.", "r²SCAN+U can choose the wrong magnetic order, or give one to a crystal that really has none."], "caution": "The crystal's structure or ground state is in some doubt; see the notes after the results.", "values": {"electronic_permittivity": 3.18, "refractive_index": 1.78, "principal_refractive_indices": [1.739, 1.76, 1.845], "birefringence": 0.106, "reflectance_below_the_gap": 0.079, "electronic_polarisability_Å3_per_formula_unit": 15.0, "electronic_permittivity_tensor": [[3.02, 0, 0], [0, 3.1, 0], [0, 0, 3.41]], "born_charges_e": [{"site": "Ca", "mean": 2.56, "tensor": [[2.47, 0, -0.06], [0, 2.63, 0], [-0.05, 0, 2.59]]}, {"site": "U", "mean": 5.54, "tensor": [[5.12, 0, 0.04], [0, 5.43, 0], [0.33, 0, 6.07]]}, {"site": "P1", "mean": 4.26, "tensor": [[4.37, 0, 0.13], [0, 4.45, 0], [0.31, 0, 3.98]]}, {"site": "P2", "mean": 3.41, "tensor": [[2.71, 0, -0.05], [0, 2.72, 0], [0.06, 0, 4.81]]}, {"site": "O1", "mean": -2.05, "tensor": [[-3.43, 0, 0.09], [0, -1.16, 0], [0.07, 0, -1.55]]}, {"site": "O2", "mean": -2.12, "tensor": [[-3.22, 0, -0.97], [0, -1.11, 0], [-0.98, 0, -2.03]]}, {"site": "O3", "mean": -1.85, "tensor": [[-1.9, 0, -0.18], [0, -0.97, 0], [-0.28, 0, -2.68]]}, {"site": "O4", "mean": -1.79, "tensor": [[-1.95, 0, 0.02], [0, -0.96, 0], [0.12, 0, -2.44]]}, {"site": "O5", "mean": -2.13, "tensor": [[-1.12, 0.02, 0.01], [0.03, -3.5, -0.9], [-0.04, -0.76, -1.76]]}, {"site": "O6", "mean": -1.86, "tensor": [[-0.96, -0.01, -0.01], [0, -2.01, 0.2], [0.03, 0.25, -2.61]]}]}, "structure": {"cell": {"a": 13.954, "b": 6.97, "c": 6.156}, "sites": [["Ca", "4c", 0.1193, 0.25, 0.1063], ["U", "4c", 0.3727, 0.25, 0.8713], ["P", "4c", 0.1287, 0.25, 0.6015], ["P", "4c", 0.3714, 0.25, 0.3711], ["O", "4c", 0.034, 0.25, 0.7302], ["O", "4c", 0.2099, 0.25, 0.7699], ["O", "4c", 0.2876, 0.25, 0.208], ["O", "4c", 0.4611, 0.25, 0.2254], ["O", "8d", 0.1329, 0.0733, 0.4512], ["O", "8d", 0.1295, 0.5775, 0.0285]], "relaxed_in": "r²SCAN+U (U = 1 eV on uranium)", "starting_structure": "a measured one from the Crystallography Open Database"}, "ground_state": {"method": "r²SCAN+U", "program": "dft", "energy_above_hull_meV_per_atom": 0, "magnetic_order": "ferromagnetic", "kind_of_order_is_decided_in_this_method": false}, "notes_on_the_results": {"notes": ["The remaining notes are on the crystal's structure and ground state.", "Learned potentials relaxed some other structures of this formula and put them higher, and DFT didn't calculate them, so one may still be lower.", "The magnetic order is undecided, since the lowest states are too close to rank with confidence.", "The ground state's band edges weren't searched for again with spin–orbit coupling, so its gap with that may be too wide."]}, "run_times": {"this_property": ["HSE06 single point (48 atoms, 8 k-points, spin-polarised): 9.1 min on 16 vCPUs (Intel Xeon).", "HSE06 DFPT permittivity and Born charges with their ground state (48 atoms, 8 k-points, spin-polarised): 81 min on 32 vCPUs (Intel Xeon).", "Together these used 45 vCPU-hours."]}}